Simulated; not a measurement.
{"formula": "CoNi2InC", "space_group": "P4/mmm", "property": "magnetocrystalline anisotropy and orbital moments", "method": {"name": "r²SCAN with spin–orbit coupling, in the projected form, by second variation, summed by tetrahedra", "program": "dft", "known_error": "On 20 ferromagnetic metals in our tests, given their measured structures and orders, it had the measured easy direction for 16 and the anisotropy constant within a factor of two for 10, but another order can reverse its sign. r²SCAN has no unique form for spins that can tilt. On 60 random magnets with small cells, in the DFT code but with smearing, older PAW data and coarser k-meshes, the spin–orbit part in its multicollinear form, which we trust less, differed from the projected form's by a median of 21%, and had the other sign for 6. In the projected form, second variation came within 10% of self-consistent runs for 56 of the 58 of those that had both."}, "notes": ["The anisotropy field is 2K/M, the magnetic hardness is √(K/μ₀M²), and the bound on the energy product is for a coercivity as large as that field.", "The anisotropy is for 0 K, and includes the dipolar energy. We haven't tested the orbital moments against measurements.", "The remaining notes are on the crystal's structure and ground state.", "r²SCAN puts the magnetic metals Cr, Fe and Co too low in energy beside many of their compounds, so one that has been made can seem unstable, most of all where that element is among its competing phases.", "r²SCAN can give a metal moments that are too large, or that the real one lacks, and can choose the wrong order."], "values": {"anisotropy_constant_MJ_per_m3": 1.25, "anisotropy_energy_meV_per_magnetic_atom": 0.44, "easy_axis": "c", "direction_is_clear_of_the_k_point_error": true, "anisotropy_field_T": 11, "magnetic_hardness_parameter": 4.23, "bound_on_the_energy_product_kJ_per_m3": 17, "spin_magnetisation_T": 0.3, "orbital_moments_μB": {"spins along c": {"Co": 0.061, "In": -0.003, "C": -0.004}, "spins along a": {"Co": 0.026, "In": -0.001, "C": 0.004}}}, "structure": {"cell": {"a": 3.857, "c": 3.796}, "sites": [["Co", "1a", 0, 0, 0], ["Ni", "2e", 0, 0.5, 0.5], ["In", "1c", 0.5, 0.5, 0], ["C", "1b", 0, 0, 0.5]], "relaxed_in": "r²SCAN", "starting_structure": "a calculated one from the Alexandria database"}, "ground_state": {"method": "r²SCAN", "program": "dft", "energy_above_hull_meV_per_atom": 98, "magnetic_order": "ferromagnetic"}, "notes_on_the_results": {"notes": ["Spin–orbit coupling is added to the collinear state by second variation. In r²SCAN the spin moments within atomic spheres are Co 1.20, Ni 0.10, C 0.04 μB.", "The easy axis is c. Spins at right angles to it, along a, cost 0.44 meV per magnetic atom more, so K = 1.25 MJ/m³, to within about 0.03 from the k-points and how they are summed.", "In meV per magnetic atom, the energy along a less that along c is made of +0.43 from spin–orbit coupling in second variation with smearing, +0.00 from removing the smearing and +0.01 from the dipolar fields between the atoms (without a sample's shape). Half the change in each element's spin–orbit energy is Co +0.27, Ni +0.07, In +0.09, C +0.00. That splits what two elements cause together equally between them, and would add up to the first part if second order were exact.", "Orbital moments are means over a site's atoms, projected on orthogonalised (Löwdin) atomic orbitals, in second variation, and positive where parallel to the atom's spin.", "The dipolar part is summed over the spin density of the run without spin–orbit coupling. It leaves out each atom's field on itself, taking an atom to be all the points that lie nearest to it. With touching spheres as the atoms, it would be +0.00 meV per magnetic atom, in place of +0.01.", "In its projected form, r²SCAN sees the spin density only along the direction that is being tested, so a tilt of the spins away from that direction has no exchange field.", "The finest k-mesh has 5,488 points. The directions' energies are summed on it by tetrahedra, which have no smearing but converge more slowly with the k-mesh. The density, the spin and orbital moments and the elements' shares have a Gaussian smearing of 0.1 eV. The PAW data and the cutoff, of 561 eV, are the defaults of the DFT code."]}, "run_times": {"this_property": ["r²SCAN single point (5 atoms, 686 k-points, spin-polarised): 11 s on 4 vCPUs (Intel Xeon).", "NumPy and SciPy, dipolar sum over the spin density: 2 s on 4 vCPUs (Intel Xeon).", "r²SCAN single point with force-theorem magnetic anisotropy, continued from the converged state (5 atoms, 686 k-points, 5,488-point k-mesh for the non-self-consistent bands, spin-polarised): 75 s on 4 vCPUs (Intel Xeon).", "Together these used 5.9 vCPU-minutes."]}}